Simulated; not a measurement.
{"formula": "Ga4SbAs3", "space_group": "P-43m", "property": "band gap", "method": {"name": "HSE06, without phonons or spin–orbit coupling, but for the values that name the coupling", "program": "dft"}, "notes": ["The change that spin–orbit coupling makes to the gap is from HSE06 made self-consistent with it.", "In our tests on 16 gaps under 4 eV, HSE06 with the coupling was 0.2 eV narrower than measured on average, and it can be 1 eV narrower in an ionic crystal.", "The remaining notes are on the crystal's structure and ground state.", "The ground state's two gaps alone don't show whether spin–orbit coupling has inverted the bands."], "structure": {"cell": {"a": 5.764}, "sites": [["Ga", "4e", 0.2584, 0.2584, 0.2584], ["Sb", "1a", 0, 0, 0], ["As", "3c", 0, 0.5, 0.5]], "relaxed_in": "r²SCAN+rVV10", "starting_structure": "an ordered model of a disordered alloy, made by putting other elements into a structure from the Materials Project or the Crystallography Open Database and relaxing it with the learned potential PET-OMat"}, "values": {"band_gap_eV": 0.83, "gap_type": "direct", "valence_top_at": "Γ", "conduction_bottom_at": "Γ", "least_direct_gap_eV": 0.83, "band_gap_with_spin_orbit_eV": 0.67, "least_direct_gap_with_spin_orbit_eV": 0.67}, "measured": ["Measured on GaAs0.75Sb0.25 (alloy, F-43m): band gap 1.08 eV (film, 300 K, photoemission)."], "ground_state": {"method": "r²SCAN+rVV10", "program": "dft", "energy_above_hull_meV_per_atom": 29, "band_gap_eV": 0.46, "band_gap_with_spin_orbit_eV": 0.32, "magnetic_order": "none"}, "notes_on_the_results": {"on_the_method": {"known_error": "In our tests on 27 semiconductors to which it gave under 1 eV, HSE06 missed the measured gap by 0.2 eV on average."}}, "run_times": {"this_property": ["HSE06 single point with band energies (8 atoms, 5×5×5 k-mesh, bands at 1 k-point): 28 s on 16 vCPUs (AMD EPYC).", "HSE06+SOC single point (8 atoms, 5×5×5 k-mesh): 81 s on 16 vCPUs (AMD EPYC).", "Together these used 29 vCPU-minutes."]}}